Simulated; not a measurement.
{"formula": "InGaF4", "space_group": "C2/c", "property": "lattice thermal conductivity", "of": {"temperature_K": 300}, "method": {"name": "harmonic phonons by finite displacements in r²SCAN", "program": "Our DFT code for the forces and phonopy 4.13 for the interpolation, with our own scripts for the force constants and sums", "known_error": "In our tests of r²SCAN, 11 of 136 crystals with a measured structure had an imaginary mode, and in 7 crystals whose lowest mode was at 20i to 73i cm⁻¹, VASP's lay within 9 cm⁻¹ of it."}, "notes": ["Wavevectors q are in the reciprocal axes of the conventional cell. After ≡ comes the shortest equivalent one.", "The remaining notes are on the crystal's structure and ground state.", "The gap of a halide in r²SCAN is typically 25 to 35% too narrow, by our tests."], "structure": {"cell": {"a": 7.802, "b": 10.678, "c": 4.916, "beta": 113.86}, "sites": [["In", "4e", 0, 0.1474, 0.25], ["Ga", "4e", 0, 0.5815, 0.25], ["F", "8f", 0.1476, 0.2995, 0.6795], ["F", "8f", 0.1454, 0.448, 0.1632]], "relaxed_in": "r²SCAN", "starting_structure": "a calculated one from the Alexandria database"}, "values": {"conductivity_W_per_m_K": null}, "ground_state": {"method": "r²SCAN", "program": "our DFT code", "energy_above_hull_meV_per_atom": 31, "magnetic_order": "none"}, "notes_on_the_results": {"notes": ["No conductivity was calculated, since the Boltzmann equation needs every phonon to be real.", "There are imaginary modes at 3 of the 6 wavevectors that were calculated. The lowest calculated mode is 22i cm⁻¹ at the zone-boundary point q = (1, 0, 0) ≡ (0, 1, 0). It has 88% of its kinetic energy on In and 10% on F. In moves furthest. So the crystal would probably distort at 0 K, unless zero-point motion prevents it. Heat can make such a structure stable, which harmonic phonons can't show. The interpolation between the waves goes down to 34i cm⁻¹, which may be its own error.", "The remaining notes are on the crystal's structure and ground state.", "Another structure of this formula, one from OQMD in space group C2/c too but with its atoms arranged differently, lies 31 meV per atom below the crystal."]}, "run_times": {"this_property": ["Our DFT code, r²SCAN single point, 21 runs (12 atoms, 96 k-points): 17 to 30 s each on 4 vCPUs (Intel Xeon), summing to 8.0 min.", "Our DFT code, r²SCAN single point, 64 runs (24 atoms, 48 k-points): 9 to 41 s each on 16 vCPUs, summing to 16 min.", "Our DFT code, r²SCAN DFPT permittivity and Born charges with their ground state (12 atoms, 60 k-points, further k-points of its own for the field's response): 15 s on 16 vCPUs (Intel Xeon).", "phonopy, phonon spectrum and thermal properties from given force constants (12 atoms): 9 s on 4 vCPUs (Intel Xeon).", "phonopy, phonon density of states from given force constants (12 atoms): 4 s on 4 vCPUs (Intel Xeon).", "Together these used 4.9 vCPU-hours."]}}